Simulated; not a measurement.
{"formula": "Cs3Cu2HgF9", "space_group": "C2", "property": "magnetic ground state among collinear orders", "method": {"name": "r²SCAN+U (U = 3 eV on Cu)", "program": "dft", "known_error": "It can choose the wrong order, or give one to a crystal that really has none, and on three antiferromagnets of divalent Cu in our tests, r²SCAN with a U made the strongest coupling 1.3 to 1.9 times the measured one. Its competing phases and elements may have used any of our builds. Put on one zero, their energies agreed within 0.13 meV per atom in nine of ten, but about one magnetic run in fifty ended in another state."}, "notes": ["The moments are spins alone, and a site's is that within a sphere whose radius is about 0.4 of its atom's shortest bond.", "A label such as F5 counts that element's sites, in the structure's order.", "The values with spin–orbit coupling rest on a further run, with no atom moved and the spins started along c. All the others leave it out.", "In our tests on five chlorides and bromides, the gap in r²SCAN with a U was up to 1.5 eV too narrow. We have tested no fluoride, whose gap may be several eV too narrow.", "With a U, an order of the d orbitals can distort a crystal far more than it really does."], "caution": "Some of these results are doubtful; see the notes after them.", "values": {"magnetic_order": "antiferromagnetic", "kind_of_order_is_decided_in_this_method": true, "net_moment_μB_per_formula_unit": 0.0, "site_moments_μB": {"Cu": [0.78, -0.78], "F5": [0.06, -0.06], "F3": [0.03, -0.03], "F4": [0.04, -0.04]}, "with_spin_orbit": {"sizes_of_spin_moments_μB": {"Cu": 0.78}}, "without_it_on_the_same_k_points": {"sizes_of_spin_moments_μB": {"Cu": 0.78}}, "list_of_orders": [{"order": "the ground state's order (spins opposed in all of the Cu–Cu pairs at 4.04 Å, none at 4.57 Å, all at 6.13 Å and 1/3 at 6.17 Å)", "energy_meV_per_magnetic_atom": -14.1}, {"order": "spins opposed in all of the Cu–Cu pairs at 4.04 Å, none at 4.57 Å, all at 6.13 Å and 2/3 at 6.17 Å", "energy_meV_per_magnetic_atom": -13.7}, {"order": "spins opposed in all of the Cu–Cu pairs at 4.04 Å, all at 4.57 Å, none at 6.13 Å and all at 6.17 Å", "energy_meV_per_magnetic_atom": -10.7}, {"order": "spins opposed in all of the Cu–Cu pairs at 4.04 Å, all at 4.57 Å, none at 6.13 Å and none at 6.17 Å", "energy_meV_per_magnetic_atom": -10.6}, {"order": "parallel spins", "energy_meV_per_magnetic_atom": 0}]}, "structure": {"cell": {"a": 10.522, "b": 6.285, "c": 7.592, "beta": 93.22}, "sites": [["Cs", "2a", 0, 0, 0], ["Cs", "4c", 0.1709, 0.4916, 0.6729], ["Cu", "4c", 0.156, 0.4917, 0.1678], ["Hg", "2b", 0, 0.9807, 0.5], ["F", "2a", 0, 0.5107, 0], ["F", "4c", 0.0783, 0.2383, 0.331], ["F", "4c", 0.0861, 0.7117, 0.3125], ["F", "4c", 0.1869, 0.9953, 0.6791], ["F", "4c", 0.2315, 0.2951, 0.0213]], "relaxed_in": "r²SCAN+U (U = 3 eV on Cu)", "starting_structure": "a calculated one from the Alexandria database"}, "ground_state": {"method": "r²SCAN+U", "program": "dft", "energy_above_hull_meV_per_atom": 22}, "notes_on_the_results": {"notes": ["By their coarse meshes of k-points, the list's energies can be several meV off.", "The crystal's relaxation began in space group P-3m1 with 15 atoms in the primitive cell, and didn't keep that symmetry.", "Spins are opposed in all of the Cu–Cu pairs at 4.04 Å and in none at 4.57 Å. The spins form alternating (210) layers, 2.0 Å apart. The pairs that F bridges at over 140° are Cu–F–Cu at 4.04 Å (173°), all opposed.", "This is the lowest state found from ten collinear starts. The list's distances and energies, per Cu, are from rougher runs with fewer k-points, on the structure relaxed from parallel spins. With the full k-points, and relaxed only where that promised a gain, this state lies 14.1 meV per Cu below parallel spins. Relaxing this order promised next to no gain, so its structure is the one to which the parallel start relaxed. The list leaves out further states, from −0.9 up.", "The electrons with a U may settle in several states, and this is the lowest that a search found in this cell. The orbitals with a U have less symmetry than the starting structure, and the atoms were free to follow. A run that starts from free atoms' orbitals, with high parallel spins, ends instead in a metal. That lies 38 meV per atom above the lowest state that a search of the orbitals finds, with both on a starting guess that a learned potential had relaxed and DFT hadn't."]}}